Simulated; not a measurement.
{"formula": "SnGe4O9", "space_group": "C2", "property": "spin–orbit splittings at the band edges", "method": {"name": "r²SCAN with spin–orbit coupling", "program": "dft", "known_error": "In our tests on 11 semiconductors with no atom heavier than tellurium, r²SCAN's split-off energies were typically 5% under the measured ones (in Carrier and Wei, arXiv:cond-mat/0403409), while its gaps are usually too narrow, and its spin splittings have had only one test against measurement (Sakano et al., arXiv:1205.3005)."}, "notes": ["The bands, and so the gap, were made self-consistent with spin–orbit coupling, with no atom moved.", "Coordinates of k are in the reciprocal axes of the conventional cell.", "The remaining notes are on the crystal's structure and ground state.", "The gap in r²SCAN is typically 20 to 30% too narrow, by our tests."], "values": {"r²SCAN_gap_without_the_coupling_eV": 3.84, "r²SCAN_gap_with_the_coupling_eV": 3.81, "valence_top_at": "near k = (0.45, 0.02, 0.22)", "conduction_bottom_at": "near k = (0.23, 0.02, 0.01)", "valence_spin_splitting_meV": 5, "conduction_spin_splitting_meV": 49}, "structure": {"cell": {"a": 7.385, "b": 11.504, "c": 4.645, "beta": 114.76}, "sites": [["Sn", "2a", 0, 0, 0], ["Ge", "2a", 0, 0.708, 0], ["Ge", "2b", 0, 0.5318, 0.5], ["Ge", "4c", 0.2198, 0.3108, 0.3185], ["O", "2a", 0, 0.2709, 0], ["O", "4c", 0.1059, 0.8385, 0.8445], ["O", "4c", 0.1307, 0.5981, 0.8642], ["O", "4c", 0.1983, 0.4434, 0.4966], ["O", "4c", 0.22, 0.7045, 0.3933]], "relaxed_in": "r²SCAN", "starting_structure": "a calculated one from the Open Quantum Materials Database"}, "ground_state": {"method": "r²SCAN", "program": "dft", "energy_above_hull_meV_per_atom": 73, "magnetic_order": "none"}, "notes_on_the_results": {"notes": ["Without the coupling, neither edge is a threefold level that lies clear of the other bands, so no split-off energy is given.", "Spins at the valence edge: the band's two branches lie 5.2 meV apart. The edge is a valley away from the k-points at which time reversal makes them meet, so it has no linear coefficient.", "Spins at the conduction edge: the band's two branches lie 49 meV apart, with their spins roughly along [0 0 1]. The edge is a valley away from the k-points at which time reversal makes them meet, so it has no linear coefficient. Of such points the band comes nearest to the edge at Γ, 68 meV higher, near which its branches part by 2αk, with α of 0.16 eV Å along [1 0 1], 0.11 roughly along [1 0 −3], and next to nothing at right angles to both."]}, "run_times": {"this_property": ["r²SCAN+SOC single point with band energies (14 atoms, 54 k-points, with a search for the band edges over many further k-points): 36 s on 16 vCPUs (AMD EPYC)."]}}